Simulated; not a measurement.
{"formula": "BiOCl", "space_group": "P4/nmm", "property": "point defect", "of": {"defect": "Sn on Bi's site"}, "method": {"name": "r²SCAN+rVV10 supercell at one k-point, searched from several starting structures in PBEsol, relaxed in VASP, given its energies by single points in our DFT code, corrected for its size, and set against HSE06's band edges", "program": "VASP 6.6.1 for the supercells' structures, with our DFT code for their energies, our DFT code for the band edges and the permittivity, and pydefect 0.10.1 for the correction", "known_error": "Twenty donors' levels were 0.15 eV from measured ones on average, but the seven deeper than 0.1 eV were 0.4 off and the worst 1.4; formation energies were 0.5 eV off for Schottky and Frenkel pairs, nearly all in halides, and a like calculation of neutral oxygen vacancies was 0.8 eV off. All those tests but the oxygen vacancies' had VASP's energies for the supercells, and not our DFT code's. The cells weren't relaxed again in our DFT code, which would usually change the energies only slightly. A capture's relaxation and emission peak are more sensitive to that."}, "notes": ["Charges from +1 to −1 were calculated, in a supercell of 48 atoms whose images lie 10.7 Å apart. There, at one mean-value k-point, away from Γ, VASP relaxed eight defect structures with PBEsol, and then, with r²SCAN+rVV10, the best at each charge that the defect held. A relaxation stops, often at its first step in the second functional, once it is predicted to gain under 4 meV more in the first or 8 meV in the second, and that gain is counted. One that runs out of steps may have up to 50 meV left. The size correction (after Kumagai and Oba) uses a static permittivity of 12 to 59 by axis.", "Only the nearest neighbours are listed, so longer bonds may be left out. In such a compound of Bi, HSE06's gap may be too wide as well as too narrow, and the levels' depths err with it. The edges' error also passes into the formation energies of charged states, and of those with a shallow or localised carrier.", "The remaining notes are on the crystal's structure and ground state.", "Without spin–orbit coupling, a wide gap in r²SCAN+rVV10 of an oxide of Bi is typically within about 10% of the measured edge of absorption.", "With spin–orbit coupling a gap in r²SCAN+rVV10 is usually too narrow, so it needn't be nearer the real one than the gap without."], "structure": {"origin_choice": 2, "cell": {"a": 3.887, "c": 7.377}, "sites": [["Bi", "2c", 0.25, 0.25, 0.17], ["O", "2a", 0.75, 0.25, 0], ["Cl", "2c", 0.25, 0.25, 0.6492]], "relaxed_in": "r²SCAN+rVV10", "starting_structure": "a measured one from the Crystallography Open Database"}, "values": {"host_band_gap_eV": 3.58, "stable_charges": [1, -1], "further_charges_may_be_stable": true, "transition_levels": [{"charges": "+1/-1", "above_valence_band_eV": 2.03, "below_conduction_band_eV": 1.55}], "formation_energy_with_fermi_level_at_valence_band_top_eV": {"+1": -1.0, "0": 1.03, "-1": 3.06}, "formation_energy_with_fermi_level_in_mid_gap_eV": 0.79, "growth_for_these_energies": {"favours_the_defect": "most", "chemical_potentials_from_elements_at_0_K_eV": {"Sn": -0.24, "Bi": 0.0}, "in_equilibrium_with": ["solid SnCl₂ from the Materials Project", "solid SnO₂ from the Materials Project"]}, "capture_of_a_carrier": {"charge_before": -1, "captures": "hole", "zero_phonon_line_eV": 2.02, "relaxation_energy_eV": 0.91, "mean_phonon_energy_meV": 37, "huang_rhys_factor": 24.3, "classical_barrier_to_nonradiative_capture_eV": 0.34, "emission_peak_if_radiative_eV": 1.11, "emission_width_at_300_K_eV": 0.55}}, "ground_state": {"method": "r²SCAN+rVV10", "program": "our DFT code", "energy_above_hull_meV_per_atom": 0, "magnetic_order": "none"}, "notes_on_the_results": {"notes": ["Aligned by the mean electrostatic potential, HSE06's valence-band top lies 0.43 eV below r²SCAN+rVV10's, and its conduction-band bottom 0.18 eV above r²SCAN+rVV10's, whose gap is 2.96 eV with the supercell's settings. These values leave out spin–orbit coupling, which narrows the ground state's gap by 0.33 eV. Unless it is said below, a deep level stays put while those edges move, so its depth changes by that edge's shift.", "The formation energies and levels are from single points in our DFT code with r²SCAN+rVV10, at the same k-point, on the structures that VASP relaxed: the perfect cell's and the defect's at charges of +1, 0 and −1. The elements' energies are our DFT code's too, as the chemical potentials are. The structures, the spins, the orbitals that decide which states count and the relaxation that follows a capture are VASP's. So are r²SCAN's own gap and band edges above.", "The level (+1/−1) takes more than one electron at once, but there the charge 0 lies 0.01 eV higher, so near that a negative U isn't shown.", "At a charge of −1, it has 4 O at 2.35 Å and 4 Cl at 3.15 Å, where Bi had 4 O at 2.31 Å and 4 Cl at 3.05 Å. At a charge of +1, it has 4 O at 2.11 Å and 2 Cl at 2.55 Å, where Bi had 4 O at 2.31 Å and 4 Cl at 3.05 Å (of which 2 Cl are now 3.28 Å away), and lies 0.4 Å off the site, and 2 Cl atoms have moved 0.8 Å towards the defect's site.", "At a charge of −1 the defect can capture a hole from the valence-band top, which frees 2.02 eV. The atoms then move, by 3.6 amu^½ Å in mass-weighted distance, and give 0.91 eV to phonons, so the emission peaks at 1.11 eV. Of that relaxation, 0.31 eV is the correction for the cell's size, mostly for the ions' polarisation beyond it. The motion and its forces are only those within the cell. By the forces that set off that motion, the phonons' mean energy is 37 meV, and so the Huang–Rhys factor is 24. That makes the band 0.43 eV wide at half its height in the cold, and 0.55 eV at 300 K. The two states' parabolas cross 0.34 eV up, which is the classical barrier to capture without light. Any error in HSE06's gap passes into these energies. This capture is at the level (0/−1), 2.02 eV above the valence-band top and 1.56 eV below the conduction-band bottom. That isn't among the levels above, since the state at a charge of 0 misses being stable by 0.01 eV where it comes nearest. In that state, with one unpaired electron and 49% of the atoms' spin on one Sn, it has 4 O at 2.18 Å and 4 Cl at 3.12 to 3.15 Å, where Bi had 4 O at 2.31 Å and 4 Cl at 3.05 Å. Stiff modes rule the phonons' mean energy, so the Huang–Rhys factor is a lower bound. In our tests in GaN, this method's emission peaks were 0.15 to 0.9 eV too low.", "Cl₂ and O₂ are taken as no richer than at 1000 K and 1 bar, and all else is at 0 K. With the Fermi level less than 1.00 eV above the valence-band top, or less than 0.52 eV below the conduction-band bottom, its energy is below zero, so it would form until it had pushed the Fermi level back."]}, "run_times": {"this_property": ["Our DFT code, r²SCAN single point, 2 runs (6 atoms): 3 s (72 k-points) and 6 s (384 k-points) on 4 vCPUs (AMD EPYC).", "Our DFT code, r²SCAN single point with band energies, 4 runs (6 atoms, 72 k-points): from 4 s (bands at 10 k-points) to 7 s (bands at 51 k-points) on 4 vCPUs (AMD EPYC), summing to 22 s.", "Our DFT code, HSE06 single point with band energies (6 atoms, 75 k-points, bands at 4 k-points): 16 s on 16 vCPUs (AMD EPYC).", "Our DFT code, r²SCAN single point with band energies (6 atoms, 216 k-points, bands at 4 k-points): 6 s on 4 vCPUs (AMD EPYC).", "Our DFT code, r²SCAN DFPT Γ-point phonons, permittivity and Born charges with their ground state (6 atoms, 72 k-points, further k-points of its own for the field's response): 26 s on 4 vCPUs (AMD EPYC).", "Our DFT code, r²SCAN DFPT Γ-point phonons with their ground state (6 atoms, 300 k-points): 18 s on 16 vCPUs (AMD EPYC).", "pydefect, finite-size charge corrections, 8 runs: 2 s each on 4 vCPUs (AMD EPYC), summing to 16 s.", "Our DFT code, r²SCAN+rVV10 single point, 4 runs (48 atoms, 1 k-point): from 36 s to 69 s (spin-polarised) on 4 vCPUs (Intel Xeon), summing to 3.1 min.", "Our DFT code, r²SCAN+rVV10 single point with band energies (6 atoms, 216 k-points, bands at 4 k-points): 13 s on 4 vCPUs (Intel Xeon).", "Its runs, timed or not, include those on the perfect crystal, and any on an element, but not those behind its hull of competing phases."]}}